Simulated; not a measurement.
{"formula": "NiSO4·H2O", "space_group": "C2/c", "property": "relaxed structure and formation energy", "method": {"name": "r²SCAN+U (U = 2.4 eV on Ni)", "program": "dft", "known_error": "On oxides and halides with a U in our tests, it missed measured formation enthalpies by 0.03 eV per atom and volumes by 1% on average. Its competing phases and elements may have used any of our builds. Put on one zero, their energies agreed within 0.13 meV per atom in nine of ten, but about one magnetic run in fifty ended in another state."}, "notes": ["The hull is built from a list of measured and predicted phases of these elements, in the same method. Most of those were relaxed by a learned potential and then loosely by DFT, which in a few left the potential's cell as it was.", "The energies of the metals with a U, and of O₂, F₂ and Cl₂, each have a shift that is fitted to measured formation enthalpies.", "The formation energy leaves out zero-point energy, which matters with so much hydrogen.", "A label such as O1 counts that element's sites, in the structure's order.", "The formation energy is relative to Ni's fitted energy, H₂ molecules, orthorhombic S₈ and O₂'s fitted energy.", "Our list of phases has no other structure of this formula, so none was compared.", "Its gap is called direct or indirect in the zone of the magnetic cell, which is twice as large as the crystal's primitive cell and folds its bands.", "In our tests on oxides of divalent Mn or Ni, the gap in r²SCAN with a U was mostly too narrow, by up to 1.8 eV.", "r²SCAN+U can choose the wrong magnetic order, or give one to a crystal that really has none."], "structure": {"cell": {"a": 6.762, "b": 7.693, "c": 7.409, "beta": 116.82}, "sites": [["Ni", "4c", 0.25, 0.25, 0], ["H", "8f", 0.0871, 0.0454, 0.7038], ["S", "4e", 0, 0.4107, 0.25], ["O", "4e", 0, 0.8793, 0.25], ["O", "8f", 0.0162, 0.302, 0.0943], ["O", "8f", 0.2009, 0.4767, 0.8425]], "relaxed_in": "r²SCAN+U (U = 2.4 eV on Ni)", "before_relaxation": {"source": "a measured one from the Crystallography Open Database", "space_group": "C2/c", "cell": {"a": 6.804, "b": 7.618, "c": 7.399, "beta": 117.01}, "sites": [["Ni", "4c", 0.25, 0.25, 0], ["H", "8f", 0.065, 0.055, 0.706], ["S", "4e", 0, 0.4076, 0.25], ["O", "4e", 0, 0.8806, 0.25], ["O", "8f", 0.0178, 0.2977, 0.0953], ["O", "8f", 0.1995, 0.4789, 0.8445]]}}, "values": {"formation_energy_eV_per_atom": -1.42, "energy_above_hull_meV_per_atom": 0, "band_gap_eV": 4.35, "gap_is_direct": true, "least_direct_gap_eV": 4.35, "density_g_per_cm3": 3.34, "volume_Å3_per_atom": 9.55, "magnetic_order": "antiferromagnetic", "kind_of_order_is_decided_in_this_method": true, "net_moment_μB_per_formula_unit": 0.0, "dimensions_of_bonding": 3, "is_polar": false, "nearest_neighbours_Å": {"H–O": 0.99, "S–O": 1.47, "Ni–O": 2.04}, "neighbours": {"Ni": "6 O (4 at 2.04 and 2 at 2.11 Å) [NiO₆ octahedron, angles 86 to 94°]", "H": "1 O at 0.99 Å, facing 1 O at 1.70 Å (O–H···O 160°)", "S": "4 O (2 at 1.47 and 2 at 1.49 Å)", "O1": "2 H at 0.99 Å (108° apart) and 2 Ni at 2.11 Å (Ni–O–Ni 124°)", "O2": "1 S at 1.47 Å and 1 Ni at 2.04 Å (S–O–Ni 137°)", "O3": "1 S at 1.49 Å and 1 Ni at 2.04 Å (S–O–Ni 130°)"}, "shortest_distances_of_other_pairs_Å": {"Ni–Ni": 3.72}, "lowest_mixture_of_other_formulas": [{"formula": "NiSO4", "space_group": "Cmcm", "share_of_atoms": 0.556, "formation_energy_eV_per_atom": -1.521, "structure_is_from": "the Materials Project"}, {"formula": "NiSO4·6H2O", "space_group": "P4_32_12", "share_of_atoms": 0.444, "formation_energy_eV_per_atom": -1.221}], "energy_above_that_mixture_meV_per_atom": -32}, "measured": ["Measured at 113 K: a = 6.804 Å, b = 7.618 Å, c = 7.399 Å and β = 117.01° (Talla et al., American Mineralogist 105, 1472, 2020; COD 9017870). The relaxed volume is 0.7% larger. In the measured cell, the relaxed fractional coordinates put every atom but H within 0.04 Å of its measured place, and every H within 0.18 Å. A measured place of H is often rough, above all where it was found with X-rays, which hardly see H and put it too near the atom that it is bonded to.", "The measured bulk modulus is about 60 GPa, by compression (quoted by Wildner et al., IUCrJ, 2022).", "The measured pressure of the first change of structure is 2.47 GPa, to a triclinic structure (quoted by Wildner et al., IUCrJ, 2022).", "The measured linear thermal expansion is (11.8 ± 1.2) × 10⁻⁶/K, at 293 K, by x-ray diffraction, on a single crystal (Wildner et al., IUCrJ, 2022).", "Measured: density 3.357 g/cm³ (monoclinic, 293 K, X-ray density, powder X-ray diffraction).", "Measured: volume 9.52 Å³/atom (273 K, diffraction).", "Measured: volume 9.49 Å³/atom (113 K, diffraction)."], "notes_on_the_results": {"notes": ["DFT reaches this structure both by itself and after a learned potential has taken the relaxation's first steps. No distortion of lower symmetry was looked for, except any that an order of spins or orbitals brings, so the crystal may be unstable against one.", "Through its 6 O, Ni shares corners with 2 Ni (Ni–O–Ni 124°) and 4 S. Through its 4 O, S shares corners with 4 Ni.", "The relaxed crystal is itself among the listed phases, one from the Materials Project, and the Materials Project or the COD lists a sample in its space group.", "Occupations of the d shells' natural orbitals, out of 1 for each spin, with U = 2.4 eV on Ni: Ni, majority 1.00 × 4, 0.99 and minority 1.00 × 3, 0.12, 0.11."]}, "run_times": {"relaxation_and_ground_state": ["r²SCAN+U single point, 8 runs (18 atoms): from 11 s (63 k-points, spin-polarised) to 20 s (72 k-points, spin-polarised, light settings) on 4 vCPUs, summing to 1.8 min.", "r²SCAN+U single point, 11 runs (spin-polarised): from 6 s (18 atoms, 63 k-points, light settings) to 19 s (18 atoms, 240 k-points) on 16 vCPUs (AMD EPYC), summing to 2.2 min.", "r²SCAN+U relaxation, 2 runs (18 atoms, spin-polarised): 12 s (36 k-points, 9 steps) and 14 s (63 k-points, 7 steps) on 16 vCPUs (AMD EPYC).", "r²SCAN+U single point with band energies, 2 runs (36 atoms, 120 k-points, spin-polarised): 28 s (bands at 37 k-points) and 36 s (bands at 75 k-points) on 16 vCPUs (AMD EPYC).", "Together these used 66 vCPU-minutes."]}}